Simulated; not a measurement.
{"formula": "CsK3S2", "space_group": "P-4m2", "property": "band gap", "method": {"name": "HSE06, without phonons or spin–orbit coupling, but for the values that name the coupling", "program": "dft", "known_error": "In our tests on 150 semiconductors to which it gave 1 to 4 eV, HSE06 missed the measured gap by 0.3 eV on average, and was up to about 1 eV too narrow in ionic ones."}, "structure": {"cell": {"a": 5.352, "c": 7.567}, "sites": [["Cs", "1a", 0, 0, 0], ["K", "1b", 0.5, 0.5, 0], ["K", "1c", 0.5, 0.5, 0.5], ["K", "1d", 0, 0, 0.5], ["S", "2g", 0, 0.5, 0.2667]], "relaxed_in": "r²SCAN+rVV10", "starting_structure": "a calculated one from the Open Quantum Materials Database"}, "values": {"band_gap_eV": 2.94, "gap_type": "indirect", "valence_top_at": "M", "conduction_bottom_at": "Γ", "least_direct_gap_eV": 3.15, "least_direct_gap_at": "Γ", "band_gap_with_spin_orbit_eV": 2.94}, "ground_state": {"method": "r²SCAN+rVV10", "program": "dft", "energy_above_hull_meV_per_atom": 49, "band_gap_eV": 2.26, "magnetic_order": "none"}, "notes_on_the_results": {"notes": ["Spin–orbit coupling doesn't change the gap in r²SCAN on this structure, and so is taken not to change HSE06's.", "The remaining notes are on the crystal's structure and ground state.", "Another structure of this formula, one from Alexandria in space group Pmc2_1, lies 34 meV per atom below the crystal."]}, "run_times": {"this_property": ["HSE06 single point with band energies (6 atoms, 75 k-points, bands at 5 k-points): 12 s on 16 vCPUs (Intel Xeon).", "r²SCAN single point, 2 runs (6 atoms): 6 s (36 k-points) and 12 s (245 k-points) on 4 vCPUs (Intel Xeon).", "r²SCAN single point with band energies, 2 runs (6 atoms, 36 k-points): 8 s (bands at 6 k-points) and 18 s (bands at 40 k-points) on 4 vCPUs (Intel Xeon).", "r²SCAN+SOC single point with band energies (6 atoms, 36 k-points, with a search for the band edges over many further k-points): 34 s on 16 vCPUs (Intel Xeon).", "Together these used 15 vCPU-minutes.", "Of these, the runs added for a study of the band edges with spin–orbit coupling (methods run: r²SCAN, r²SCAN+SOC) used 12 vCPU-minutes.", "A calculation may also rest on runs that weren't added for it."]}}